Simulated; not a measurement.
{"formula": "Mg3SeS2", "space_group": "Immm", "property": "point defect", "of": {"defect": "interstitial Mg"}, "method": {"name": "r²SCAN supercell at one k-point, searched from several starting structures in PBEsol, corrected for its size, and set against HSE06's band edges", "program": "VASP 6.6.1, with our DFT code for the band edges and the permittivity, and pydefect 0.10.1 for the correction", "known_error": "This sort of defect wasn't checked systematically, but donors' levels deeper than 0.1 eV were 0.4 eV from measured ones on average, and anion vacancies' 0.6 eV; formation energies were 0.5 eV off for Schottky and Frenkel pairs, nearly all in halides, and a like calculation of neutral oxygen vacancies was 0.8 eV off."}, "notes": ["Charges from +2 to 0 were calculated, in a supercell of 54 atoms whose images lie 11.2 Å apart. There, at one mean-value k-point, away from Γ, VASP relaxed six defect structures with PBEsol, and then, with r²SCAN, the best at each charge that the defect held. A relaxation stops, often at its first step in the second functional, once it is predicted to gain under 4 meV more in the first or 8 meV in the second, and that gain is counted. One that runs out of steps may have up to 50 meV left. The size correction (after Kumagai and Oba) uses a static permittivity of 15.5 to 17.0 by axis.", "Aligned by the mean electrostatic potential, HSE06's valence-band top lies 0.37 eV below r²SCAN's, and its conduction-band bottom 0.08 eV below r²SCAN's, whose gap is 2.93 eV with the supercell's settings. Unless it is said below, a deep level stays put while those edges move, so its depth changes by that edge's shift.", "Only its likeliest places were calculated, so a lower one may have been missed. Only the nearest neighbours are listed, so longer bonds may be left out. HSE06 often makes so wide a gap too narrow, by a few tenths of an eV or, in the widest, by over 2 eV, so levels may lie further from one edge or both than is given, and one just inside the true gap may be missed. The edges' error also passes into the formation energies of charged states, and of those with a shallow or localised carrier.", "The remaining notes are on the crystal's structure and ground state.", "The gap in r²SCAN is typically 20 to 30% too narrow, by our tests."], "caution": "Some of these results are doubtful; see the notes after them.", "structure": {"cell": {"a": 3.74, "b": 5.302, "c": 11.236}, "sites": [["Mg", "2a", 0, 0, 0], ["Mg", "4i", 0, 0, 0.3254], ["Se", "2d", 0.5, 0, 0.5], ["S", "4j", 0.5, 0, 0.1665]], "relaxed_in": "r²SCAN", "starting_structure": "a calculated one from the Alexandria database"}, "values": {"host_band_gap_eV": 3.22, "stable_charges": [2, 1, 0], "further_charges_may_be_stable": true, "transition_levels": [{"charges": "+2/+1", "above_valence_band_eV": 2.9, "below_conduction_band_eV": 0.32}, {"charges": "+1/0", "above_valence_band_eV": null, "below_conduction_band_eV": null}], "formation_energy_with_fermi_level_at_valence_band_top_eV": {"+2": -1.54, "+1": 1.36, "0": null}, "formation_energy_with_fermi_level_in_mid_gap_eV": 1.68, "growth_for_these_energies": {"favours_the_defect": "most", "chemical_potentials_from_elements_at_0_K_eV": {"Mg": 0.0}, "in_equilibrium_with": ["the phases into which the crystal would decompose, in its place", "elemental Mg"]}, "opposite_growth": {"chemical_potentials_from_elements_at_0_K_eV": {"Mg": -2.91}, "in_equilibrium_with": ["the phases into which the crystal would decompose, in its place", "solid MgSe from the Materials Project", "solid MgSe₂ from the Materials Project"], "adds_to_formation_energy_eV": 2.91}, "unpaired_electrons": {"+2": 0, "+1": 1}, "capture_of_a_carrier": {"charge_before": 1, "captures": "hole", "zero_phonon_line_eV": 2.9, "relaxation_energy_eV": 0.79, "mean_phonon_energy_meV": 35, "huang_rhys_factor": 22.4, "classical_barrier_to_nonradiative_capture_eV": 1.4, "emission_peak_if_radiative_eV": 2.11, "emission_width_at_300_K_eV": 0.51}}, "ground_state": {"method": "r²SCAN", "program": "our DFT code", "energy_above_hull_meV_per_atom": 15, "magnetic_order": "none"}, "notes_on_the_results": {"notes": ["The level (+1/0) isn't given: a further electron may well be held like the one before it, but this method can't show how deeply. It isn't known whether the defect can turn negative.", "At a charge of +2, it has 2 S at 2.30 Å, 2 Se at 2.43 Å and 2 Mg at 2.76 Å. At a charge of +1, with one unpaired electron and 52% of the atoms' spin on two Mg, it has 2 S at 2.33 Å, 2 Se at 2.45 to 2.62 Å and 2 Mg at 2.58 to 2.81 Å, and one Mg atom has moved 0.8 Å away from it.", "These energies put the crystal 15 meV per atom above its competing phases of other formulas, which is within the functional's error, so it is taken as level with them, which narrows the chemical potentials' range or fixes them.", "At a charge of +1 the defect can capture a hole from the valence-band top, which frees 2.90 eV. The atoms then move, by 3.5 amu^½ Å in mass-weighted distance, and give 0.79 eV to phonons, so the emission peaks at 2.11 eV. Of that relaxation, 0.23 eV is the correction for the cell's size, mostly for the ions' polarisation beyond it. The motion and its forces are only those within the cell. By the forces that set off that motion, the phonons' mean energy is 35 meV, and so the Huang–Rhys factor is 22. That makes the band 0.39 eV wide at half its height in the cold, and 0.51 eV at 300 K. The two states' parabolas cross 1.4 eV up, which is the classical barrier to capture without light. Any error in HSE06's gap passes into these energies. Stiff modes rule the phonons' mean energy, so the Huang–Rhys factor is a lower bound. In our tests in GaN, this method's emission peaks were 0.15 to 0.9 eV too low.", "These further numbers aren't settled. By r²SCAN's own states, at +2, +1 and 0, (+1/0) lies 0.54 eV inside the conduction band.", "These numbers aren't settled, and are only for information. With the Fermi level at the valence-band top, the formation energy came out at 4.57 eV or less at a charge of 0. A bound isn't a run's energy, but that of the next charge with a weakly bound carrier added.", "With the Fermi level less than 0.77 eV above the valence-band top its energy is below zero, so it would form until it had pushed the Fermi level back."]}, "run_times": {"this_property": ["Our DFT code, r²SCAN single point (6 atoms, 72 k-points): 7 s on 4 vCPUs (AMD EPYC).", "Our DFT code, HSE06 single point with band energies (6 atoms, 72 k-points, bands at 1 k-point): 22 s on 16 vCPUs (AMD EPYC).", "Our DFT code, r²SCAN single point with band energies (6 atoms, 243 k-points, bands at 4 k-points): 10 s on 4 vCPUs (AMD EPYC).", "Our DFT code, r²SCAN DFPT Γ-point phonons, permittivity and Born charges with their ground state (6 atoms, 135 k-points, further k-points of its own for the field's response): 13 s on 16 vCPUs (AMD EPYC).", "pydefect, finite-size charge corrections, 8 runs: 2 s each on 4 vCPUs, summing to 16 s.", "Its runs, timed or not, include those on the perfect crystal, and any on an element, but not those behind its hull of competing phases."]}}